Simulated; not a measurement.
{"formula": "CoZnSn", "space_group": "Cmcm", "property": "plasma frequency and Fermi velocity", "method": {"name": "r²SCAN", "program": "The DFT code and BoltzTraP2 26.3.1", "known_error": "In our tests on 28 metals, its plasma frequencies missed the measured ones by 13% in the median and were mostly too high, most of all in the magnets Fe and FeSn, at 1.7 and 2.6 times the measured."}, "notes": ["BoltzTraP2 interpolated the bands from 831 irreducible k-points. The sums over the Fermi surface are at 300 K, without spin–orbit coupling, averaged over magnetic domains. The plasma frequency is Drude's, unscreened. All electrons are taken to have one mean free path λ, which isn't calculated. Correlations that make electrons heavier are left out.", "These are the figures of the magnetic order that is given, and can change much with that order.", "The remaining notes are on the crystal's structure and ground state.", "r²SCAN puts the magnetic metals Cr, Fe and Co too low in energy beside many of their compounds, so one that has been made can seem unstable, most of all where that element is among its competing phases. r²SCAN puts grey tin, the reference for Sn, about 0.1 eV per atom too far below white tin, the metal (against the real difference in Mehl et al., arXiv:2010.07168). So a metal's formation energy can be about 0.1 eV too high for each Sn atom, as our fit to measured intermetallics also finds, with a wide scatter. That changes its energy above the hull only where elemental Sn is a competing phase.", "r²SCAN can give a metal moments that are too large, or that the real one lacks, and can choose the wrong order."], "values": {"plasma_frequency_eV": 1.8, "rms_fermi_velocity_1e5_m_per_s": 3.0, "resistivity_times_mean_free_path_1e-16_ohm_m2": 48.1, "lowest_plasma_frequency_eV": 1.66, "highest_plasma_frequency_eV": 1.96, "resistivity_times_mean_free_path_along_best_axis_1e-16_ohm_m2": 43.7, "resistivity_times_mean_free_path_along_worst_axis_1e-16_ohm_m2": 59.9}, "structure": {"cell": {"a": 3.896, "b": 9.106, "c": 5.175}, "sites": [["Co", "4c", 0, 0.4132, 0.25], ["Zn", "4a", 0, 0, 0], ["Sn", "4c", 0, 0.7049, 0.25]], "relaxed_in": "r²SCAN", "starting_structure": "a calculated one from the Alexandria database"}, "ground_state": {"method": "r²SCAN", "program": "dft", "energy_above_hull_meV_per_atom": 88, "magnetic_order": "antiferromagnetic"}, "notes_on_the_results": {"notes": ["The plasma frequency is 1.96 eV along b, 1.78 along a and 1.66 along c, with a root mean square of 1.80. On their own k-mesh, these sums have 0.21 states per eV and atom at the Fermi level.", "The resistivity times λ is 43.7 × 10⁻¹⁶ Ω m² along b, 43.7 along a and 59.9 along c, with a harmonic mean of 48.1."]}, "run_times": {"this_property": ["r²SCAN single point with band energies, 6 runs (12 atoms, 490 k-points, spin-polarised): from 34 s (bands at 123 k-points) to 60 s (bands at 320 k-points) on 16 vCPUs (AMD EPYC), summing to 4.7 min.", "BoltzTraP2, band interpolation and Boltzmann transport, 3 runs (12 atoms, 10 bands): from 4 s (123 irreducible k-points) to 6 s (831 irreducible k-points) on 4 vCPUs (Intel Xeon), summing to 14 s.", "Together these used 77 vCPU-minutes."]}}